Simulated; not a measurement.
{"formula": "Ba3PtIn3", "space_group": "C2/m", "property": "plasma frequency and Fermi velocity", "method": {"name": "r²SCAN", "program": "The DFT code and BoltzTraP2 26.3.1", "known_error": "In our tests on 28 metals, its plasma frequencies missed the measured ones by 13% in the median and were mostly too high, most of all in the magnets Fe and FeSn, at 1.7 and 2.6 times the measured."}, "notes": ["BoltzTraP2 interpolated the bands from 324 irreducible k-points. The sums over the Fermi surface are at 300 K, without spin–orbit coupling. The plasma frequency is Drude's, unscreened. All electrons are taken to have one mean free path λ, which isn't calculated. Correlations that make electrons heavier are left out."], "structure": {"cell": {"a": 13.313, "b": 4.418, "c": 17.483, "beta": 107.33}, "sites": [["Ba", "4i", 0.018, 0, 0.3934], ["Ba", "4i", 0.1169, 0, 0.9203], ["Ba", "4i", 0.2398, 0, 0.2451], ["Pt", "4i", 0.3006, 0, 0.6219], ["In", "4i", 0.3081, 0, 0.4594], ["In", "4i", 0.4005, 0, 0.9207], ["In", "4i", 0.4722, 0, 0.7637]], "relaxed_in": "r²SCAN", "starting_structure": "a calculated one from the Alexandria database"}, "values": {"plasma_frequency_eV": 2.68, "rms_fermi_velocity_1e5_m_per_s": 3.58, "resistivity_times_mean_free_path_1e-16_ohm_m2": 27.0, "lowest_plasma_frequency_eV": 1.49, "highest_plasma_frequency_eV": 3.91, "resistivity_times_mean_free_path_along_best_axis_1e-16_ohm_m2": 13.1, "resistivity_times_mean_free_path_along_worst_axis_1e-16_ohm_m2": 69.7}, "ground_state": {"method": "r²SCAN", "program": "dft", "energy_above_hull_meV_per_atom": 56, "magnetic_order": "none"}, "notes_on_the_results": {"notes": ["The plasma frequency is 3.91 eV along b, 2.00 at 10° from the normal to the ab plane and 1.49 at 10° from a, with a root mean square of 2.68. On their own k-mesh, these sums have 0.75 states per eV and atom at the Fermi level.", "The resistivity times λ is 13.1 × 10⁻¹⁶ Ω m² along b, 49.7 at 11° from the normal to the ab plane and 69.7 at 11° from a, with a harmonic mean of 27.0."]}, "run_times": {"this_property": ["r²SCAN single point with band energies, 5 runs (14 atoms, 108 k-points): from 22 s (bands at 60 k-points) to 46 s (bands at 320 k-points) on 16 vCPUs (AMD EPYC), summing to 3.1 min.", "BoltzTraP2, band interpolation and Boltzmann transport, 3 runs (14 atoms, 10 bands): from 2 s (60 irreducible k-points) to 2 s (324 irreducible k-points) on 4 vCPUs (Intel Xeon), summing to 6 s.", "Together these used 50 vCPU-minutes."]}}